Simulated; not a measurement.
{"compound": "GeBr4", "formula": "Br4Ge", "g_per_mol": 392.2, "smiles": "[Br][Ge]([Br])([Br])[Br]", "crystal": "The start is a measured structure (Köhler et al., 2005, Zeitschrift f\\\"ur Kristallographie - New Crystal Structures 220 524; COD 8102926). As it's used here, it's in P2_1/c and is made of molecules, with 4 Br4Ge in a primitive cell.", "method": "Plane-wave PAW DFT in VASP 6.6.1, at 520 eV, without spin–orbit coupling. rev-vdW-DF2 relaxed the crystal, with its cell and in its starting symmetry unless a mode at Γ proved clearly unstable, and the free molecule. r²SCAN-D4, r²SCAN+rVV10 and, in all but the dearest crystals, PBE0-D4 are single points on those structures. The compound is taken to stay this crystal and to evaporate whole: melting, other crystal forms, the loss of a ligand and decomposition weren't calculated, so a value doesn't show that it can be sublimed. Each molecule is in a cube that keeps it over 9 Å from its images, with a dipole correction. The crystal's k-mesh is 3×2×2 for its energies, in a primitive cell of 6.7×10.1×10.2 Å. PBE0's exact exchange is cut off at 7 Å in both phases. No larger or smaller molecule was tried in the vapour. Every method shares rev-vdW-DF2's harmonic vibrations. The crystal has no thermal expansion or disorder, which overstates the entropy of sublimation and the pressure. The gas is ideal, with one conformer and any mirror image. Above its melting point the real pressure is the liquid's, which is lower. The vibrations come from finite differences, of 0.015 Å in the gas and 0.015 Å in the crystal, in a cell of 40 atoms at one k-point, with Phonopy and no dipole–dipole correction. Imaginary modes count as real, and none as under 8 cm⁻¹.", "known_errors": ["In a check against measurements, rev-vdW-DF2 met our marks for enthalpies and temperatures, but missed our mark for changes between like compounds. They're mostly halides, carbonyls, cyclopentadienyls and β-diketonates, with no amide or alkoxide. Some vibrations, single points and gases' shapes were redone after its first scores.", "On 69 measured crystals the enthalpy's mean error was 13% in rev-vdW-DF2, 13% in r²SCAN-D4, 19% in r²SCAN+rVV10 and 11% in PBE0-D4, with biases of +8%, +3%, +17% and +3%. Part of that is the measurements', as two of one compound differ by 13% on average, in the 39 that have several. In rev-vdW-DF2 the change between 92 like pairs was off by 14 kJ/mol (81% of its mean size), with the right sign in 40 of the 53 changes of 10 kJ/mol or more.", "On 29, the kelvins at which a measured pressure is reached were off by 8%, 12%, 8% and 12%, in that order of methods, and the pressures by a mean 1.0, 1.6, 1.0 and 1.7 powers of ten. For the 16 metal-organics, hypothetical packings included, log10 of the calculated pressure over the measured one averaged +1.2, +1.9, +0.1 and +2.4, and 9 M(acac)3's entropies of sublimation were 12 to 20% too high, which r²SCAN+rVV10's high enthalpies offset.", "Hypothetical packings were off by 24% in 25 enthalpies and 15% in 6 temperatures, in rev-vdW-DF2. The worst temperature, ZrBr4's, was off by -44%.", "A second DFT program, our DFT code, repeated 44 early crystals' static energies on the same structures. It differed by a mean 1.5% in r²SCAN+rVV10, but was always lower in rev-vdW-DF2: by 4 to 7% for compounds with carbon, and by up to 18% for halides.", "In small crystals, 680 eV (six tested) or finer grids (five) moved the static energies by 0.6% at most. Another 3 Å on the least vacuum and the mesh's least repeat (eleven) moved them by up to 0.3%, or 2% in SbI3. A larger cell for the vibrations moved six crystals' entropies by up to 1.6%, and their lowest optical modes by up to 7%, but in 39 whose first cell had forces of over 0.04 eV/Å it moved the entropy by up to 6%, and in 17 of those a low mode by 10 to 58%. ", "For a random 30 early molecules of over 35 atoms, a longer search of the gas's shapes, from another seed, gained at most 0.6 kJ/mol (0.3% of the static energy). "], "spin": {"net_unpaired_electrons": "0", "about": "No other spin of the crystal's own molecule was calculated."}, "sublimation": [{"change": "GeBr4, crystal → GeBr4, gas", "static_energy_kJ_per_mol": {"rev-vdW-DF2": 64.0, "r²SCAN-D4": 53.7, "r²SCAN+rVV10": 61.7, "PBE0-D4": 70.8, "range": "17.1 kJ/mol, 27% of their mean size"}, "enthalpy_at_298_K_kJ_per_mol": {"rev-vdW-DF2": 59.0, "r²SCAN-D4": 48.8, "r²SCAN+rVV10": 56.7, "PBE0-D4": 65.8, "range": "17.0 kJ/mol, 30% of their mean size"}, "entropy_at_298_K_and_1_bar_J_per_mol_K": 157, "zero_point_change_kJ_per_mol": -1.2}], "vapour_pressure_over_the_crystal": {"°C": [-50, 0, 25, 50], "log10_Pa": {"rev-vdW-DF2": [-0.6, 1.9, 2.9, 3.7], "r²SCAN-D4": [1.8, 3.9, 4.7, 5.3], "r²SCAN+rVV10": [-0.1, 2.4, 3.3, 4.0], "PBE0-D4": [-2.2, 0.6, 1.7, 2.6], "range": [4.0, 3.3, 3.0, 2.7]}, "K_at_which_it_is_133_Pa_(1_Torr)": {"rev-vdW-DF2": 278, "r²SCAN-D4": 230, "r²SCAN+rVV10": 267, "PBE0-D4": 310, "range": "80 K, 29% of their mean size"}}, "parts_of_the_first_static_energy_kJ_per_mol": {"parting_the_rigid_molecules_in_rev-vdW-DF2": 64.1, "their_relaxing_in_the_gas_in_rev-vdW-DF2": -0.1, "the_D4_term_of_r²SCAN-D4": 35.3, "the_D4_term_of_PBE0-D4": 79.9}, "in_rev-vdW-DF2": {"mean_bonds_Å": {"measured": {"Ge–Br": 2.266}, "relaxed_crystal": {"Ge–Br": 2.308}, "gas": {"Ge–Br": 2.302}}, "crystal": {"density_g_per_cm3": 3.831, "short_contacts_between_molecules_Å": {"Br···Ge": 4.22, "Br···Br": 3.85}, "lowest_optical_modes_at_Γ_cm-1": "20 25 26 28 30 30 32 33 34 36 36 36", "space_group": "P2_1/c", "hall_symbol": "-P 2ybc", "cell_Å_and_degrees": [10.084, 6.745, 10.215, 90.0, 101.834, 90.0], "fractional_sites": "Br 0.3080 0.9110 0.4561; Br 0.4366 0.0711 0.8127; Br 0.0725 0.9143 0.6976; Br 0.1909 0.3970 0.5781; Ge 0.2527 0.0739 0.6359"}, "gas": {"GeBr4": {"search": "The learned potential OrbMol-v2 relaxed 8 shaken starts, with any groups turned, and no other isomer tried. DFT relaxed the shape that it has in the crystal's start, and the potential's lowest. They ended within 0.3 kJ/mol.", "dipole_D": 0.0, "symmetry_within_0.3_Å": {"symmetry_number": 12}, "lowest_modes_cm-1": "70 70 103 103 103 215 310 310 310", "structure_Å": "Br -1.297 -1.252 -1.431; Br 0.969 -1.382 1.565; Br -1.317 1.559 1.064; Br 1.645 1.075 -1.198; Ge 0.000 0.000 0.000"}}}, "run_times": ["r²SCAN single point on a molecule, to choose its spin, in VASP (5 atoms): 47 s on 16 vCPUs (AMD EPYC).", "rev-vdW-DF2 relaxation of a crystal and its cell in VASP (20 atoms): 190 s on 16 vCPUs (Intel Xeon).", "rev-vdW-DF2 force constants of a crystal by finite differences in VASP (40 atoms): 1,185 s on 16 vCPUs (AMD EPYC).", "phonons and free energies from the force constants, in Phonopy (20 atoms): 2 s on 4 vCPUs (AMD EPYC).", "single points on a crystal, up to r²SCAN+rVV10, in VASP (20 atoms): 171 s on 16 vCPUs (AMD EPYC).", "single points on a crystal, up to PBE0, in VASP (20 atoms): 1,986 s on 16 vCPUs (AMD EPYC).", "rev-vdW-DF2 single point on a molecule in its crystal's shape, in VASP (5 atoms): 113 s on 16 vCPUs (AMD EPYC).", "a search of a molecule's shapes, with the learned potential OrbMol-v2 (5 atoms): 11 s on 8 vCPUs (Intel Xeon).", "rev-vdW-DF2 relaxation of a molecule in VASP, 2 runs (5 atoms): 126 to 145 s each on 16 vCPUs (AMD EPYC, Intel Xeon).", "rev-vdW-DF2 force constants of a molecule by finite differences in VASP (5 atoms): 316 s on 16 vCPUs (AMD EPYC).", "single points on a molecule, up to r²SCAN+rVV10, in VASP (5 atoms): 308 s on 16 vCPUs (Intel Xeon).", "single points on a molecule, up to PBE0, in VASP (5 atoms): 99 s on 16 vCPUs (AMD EPYC)."]}